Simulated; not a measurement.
{"film": "amorphous In₂O₃", "defect": "one added H", "method": "Plane-wave PAW DFT in VASP 6.6.1, with the potentials In_d, Ga_d_GW, Zn, O and H, at 450 eV, in a periodic amorphous cell of about 72 metal atoms, made self-consistent at the one k-point (¼, ¼, ¼). Each run begins with a rough one in PBEsol, which in a charged cell gives a BRMIX warning, as it starts from neutral atoms. Every run is a single point at a structure that r²SCAN relaxed in our DFT code, in a cell that a learned potential had quenched. A defect's structure is a minimum from a search about one site. It needn't be the lowest there, nor its charge the stable one. The cell has one defect for about 100 O, and a uniform background cancels any charge. Its O are matched to the perfect film's by the least movement, which also names any vacant site, and a distance from the defect is from the nearest of that site and its H. r²SCAN and LAK are meta-GGAs, and HSE06 is a screened hybrid. A shift is a core electron's binding energy, as XPS sees it, less its element's mean in the perfect cell. An initial-state shift has no hole, and is that of the depth of r²SCAN's 1s level, for the metals too. A shift with the hole comes from the cost in total energy of taking an electron from one atom's O 1s, In 3d, Ga 2p or Zn 2p shell and out of the cell, while the valence electrons relax, without spin, and the atoms and the other core electrons are held. That cost less the 1s level's depth is set against its mean over eight O, or two atoms of that metal, drawn at random from the perfect cell, and the difference is added to the initial-state shift. A defect's cell is aligned with the perfect one on the levels of the half of the atoms that lie furthest from the defect. The atoms described are any hydroxyl's O, the nearest metal to any H on metal and, where electrons are trapped, the nearby metal or pair of metals whose spheres gain most s electrons in r²SCAN. Beside an H, those must also match the metals that hold the electrons in our DFT code. If that leaves no O or no metal, the most changed one is added, which is that within 4 Å whose 1s level the defect moves most, up or down. In, Ga and Zn count as bonded to O within 2.65, 2.35 and 2.5 Å, and to H within 2.45, 2.2 and 2.25, and H to O within 1.3.", "film's_making": "The film is modelled by 7 cubic, periodic and stoichiometric cells of 180 atoms, with no surface and no hydrogen of their own. A learned potential cooled each from a melt, at 30 K/ps from 1,900 to 700 K, at no pressure. Most compositions were cooled more slowly, but those like this one then tend to crystallise. 5 more of this film's cells were dropped for beginning to crystallise. r²SCAN relaxed the cells to zero pressure, though a cube keeps a shear stress of about 1 GPa, and aged them: it put a vacancy (neutral, and +2) or a proton at each O, or a hydride beside each metal atom, relaxed, undid that and relaxed again, and kept any form that was over 0.04 eV lower with no O–O or metal–metal bond. A wider search can still find lower ones. A sputtered or ALD film isn't made so, and its structure may differ.", "known_errors": "An initial-state shift can have the wrong sign beside a defect: in our first 450 or so defects, r²SCAN's hole added 0.4 to 1.0 eV at a hydroxyl, and took 0.3 to 1.0 eV from a metal with trapped electrons, 0.2 ± 0.1 from a hydride's metal and 0.1 ± 0.2 from an O beside a vacancy. Beside a charged defect that was alone, with no free carriers, the shifts would be roughly 0.2 eV higher for each positive charge and lower for each negative one, which can be 100% of them, and that isn't added. The few drawn atoms leave the zero of the shifts with a hole unsure by about 0.04 eV, or 8% of a shift of 0.5 eV. In five defects' cells, a cutoff of 600 eV or four k-points moved r²SCAN's shifts by at most 0.01 eV, or 2% of their mean size. Between gases, such shifts were within about 5% of those of PySCF with all electrons, though each metal had only two or three gases. No larger cell was tried, and no second code has repeated a film.", "lab_check": "Against hydroxyls' measured O 1s shifts in eight crystalline hydroxides and oxyhydroxides, r²SCAN's were 14% (0.16 eV) off on average, mostly too small, which passes our bar of 25%. LAK's and HSE06's were 12% off. In amorphous InGaZnO₄, ZnGa₂O₄ and ZnAl₂O₄, seven separations of O 1s from a metal's line, less the same in that metal's own oxide, were 92% (0.23 eV) off in r²SCAN, which misses that bar, though the sources themselves scatter by 0.1 to 0.3 eV. The shifts of metal–metal bonds in GaSe and InSe had the right sign and were 33% too small, but are too few for a test. No shift at a vacancy or a hydride was checked.", "series": "XPS shifts: added H atoms in amorphous In₂O₃", "cell": {"name": "cell 3, site 75, from a search of the whole cell", "atoms_with_no_defect": "In72 O108", "side_Å": 13.46, "film's_density_g/cm³": 6.77}, "charge": "−1", "hydrogen_is": "a hydroxyl", "atoms_within_4_Å_of_the_defect_or_described_below,_by_their_numbers_in_this_cell,_xyz_in_Å": "H 180: 0.00 0.00 0.00; O 109: 0.50 0.84 0.20; O 149: -0.46 -1.58 -0.30; In 28: 2.42 0.35 -0.69; In 61: 1.16 0.23 2.34; O 84: -2.37 1.17 0.48; In 0: -1.08 2.42 -0.75; O 164: 1.21 0.01 -2.53; O 169: -0.79 -0.47 2.67; In 11: -2.48 -1.10 -0.81; In 16: 0.55 -2.10 -2.10; In 32: -0.12 -2.89 1.22; O 96: 2.51 -1.72 -0.96; O 90: 1.71 -2.00 2.02; In 34: -0.73 0.90 -3.12; O 75: -1.36 -1.31 -2.77; O 160: 3.01 0.67 1.39; In 42: -1.86 1.37 2.49; O 115: 0.21 2.09 2.78; O 173: -3.10 -1.95 0.98", "about_this_form": ["Unlike most, this form came from a search of the whole cell, and its H lies within 3.5 Å of the site.", "In r²SCAN this form's highest filled level lies over the conduction edge or within 0.3 eV of it, so in a larger cell the band may take its electrons.", "Its H is bonded as at charge +1, and metals nearby trap the two further electrons. Except in Ga-rich films with no In, such forms nearly always lie over their site's form at +1 in HSE06, even with the Fermi level at the conduction edge.", "The film doesn't go back once this defect is undone, so its changes include a lasting rearrangement."], "atoms": [{"line": "O 1s of atom 109", "is": "a hydroxyl's O", "neighbours_(and_how_many_O_each_metal_has)": "In at 2.17 Å (5 O), In at 2.33 Å (6 O), In at 2.43 Å (5 O); H at 0.995 Å", "from_the_defect_Å": 1.0, "in_the_perfect_film": "In at 2.08 Å (5 O), In at 2.08 Å (5 O), In at 2.30 Å (6 O)", "moved_from_there_Å": 0.28, "initial-state_shift_in_r²SCAN_eV": 0.5, "of_which_the_change_from_the_perfect_film_eV": 1.17, "shift_with_the_hole_eV": {"r²SCAN": 1.0, "LAK": 1.11, "HSE06": 0.96}}, {"line": "In 3d of atom 34", "is": "a metal with a share of the trapped electrons", "neighbours": "O at 2.16, 2.22, 2.27 and 2.33 Å; nearest metal In at 2.83 Å", "from_the_defect_Å": 3.34, "in_the_perfect_film": "O at 2.08, 2.09, 2.14, 2.20 and 2.23 Å; nearest metal In at 3.09 Å", "moved_from_there_Å": 0.25, "s_electrons_gained_in_r²SCAN": 0.17, "initial-state_shift_in_r²SCAN_eV": 0.35, "of_which_the_change_from_the_perfect_film_eV": 0.05, "shift_with_the_hole_eV": {"r²SCAN": -0.3, "LAK": -0.33, "HSE06": -0.37}}, {"line": "In 3d of atom 0", "is": "a metal with a share of the trapped electrons", "neighbours": "O at 2.16, 2.18, 2.21, 2.32 and 2.43 Å; nearest metal In at 2.83 Å", "from_the_defect_Å": 2.75, "in_the_perfect_film": "O at 2.08, 2.15, 2.15, 2.20 and 2.24 Å; nearest metal In at 3.24 Å", "moved_from_there_Å": 0.28, "s_electrons_gained_in_r²SCAN": 0.06, "initial-state_shift_in_r²SCAN_eV": 0.4, "of_which_the_change_from_the_perfect_film_eV": 0.24, "shift_with_the_hole_eV": {"r²SCAN": -0.08, "LAK": -0.13, "HSE06": -0.13}}], "other_atoms_within_4_Å": {"columns": "the atom (and its neighbours), its distance from the defect in Å, its initial-state shift in r²SCAN, and the change in that from the perfect film, in eV", "rows": ["O 149 (In3) 1.67 0.14 0.33", "In 28 (5 O) 2.54 0.14 0.30", "In 61 (6 O) 2.63 -0.21 0.08", "O 84 (In4, was In3) 2.68 -0.12 -0.04", "O 164 (In4) 2.81 0.14 -0.33", "O 169 (In3) 2.82 -0.19 0.04", "In 11 (6 O, was 5 O) 2.83 0.08 0.13", "In 16 (6 O) 3.02 0.03 0.02", "In 32 (5 O) 3.14 0.07 0.26", "O 96 (In4) 3.20 0.24 0.06", "O 90 (In4) 3.32 -0.05 0.04", "O 75 (In4) 3.35 0.01 -0.21", "O 160 (In4) 3.38 0.08 0.04", "In 42 (5 O) 3.40 -0.06 0.15", "O 115 (In3) 3.48 -0.18 0.22", "O 173 (In3) 3.79 -0.41 0.18"]}, "initial-state_shifts_in_r²SCAN_of_the_cell's_107_O_other_than_a_hydroxyl's": {"mean_change_from_the_perfect_film_of_the_10_within_4_Å_eV": 0.03, "greatest_eV": {"here": 0.72, "at_the_same_sites_in_the_perfect_film": 0.77}, "number_over_+0.8_eV": {"here": 0, "at_the_same_sites_in_the_perfect_film": 0}}, "rough_addition_to_the_shifts_beside_the_defect_if_it_were_alone,_with_no_background_or_free_carriers,_as_a_point_charge_in_the_film's_calculated_static_permittivity_eV": -0.16, "mean_seconds_for_one_hole_on_16_vCPUs,_with_the_last_two_starting_from_r²SCAN's_orbitals": {"the start in PBEsol": 236, "r²SCAN": 338, "LAK": 505, "HSE06": 2459}, "run_times": ["r²SCAN ground state, with core levels and field gradients, in VASP, 2 runs (180 to 181 atoms): 461 to 778 s each on 16 vCPUs (AMD EPYC, Intel Xeon).", "single points with a core hole in r²SCAN, then LAK, then HSE06, in VASP, 3 runs (181 atoms): 2,876 to 4,719 s each on 16 vCPUs (AMD EPYC).", "LAK ground state, with core levels and field gradients, in VASP (181 atoms): 871 s on 16 vCPUs (AMD EPYC).", "HSE06 ground state, with core levels and field gradients, in VASP (181 atoms): 3,425 s on 16 vCPUs (AMD EPYC)."]}